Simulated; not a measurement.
{"formula": "C10H12N4O5", "space_group": "P-1", "property": "orbital make-up of the electronic states", "method": {"name": "r²SCAN+rVV10, with Löwdin's projections of the states", "program": "our DFT code", "known_error": "In our tests on 61 crystals, our DFT code and VASP agreed within 0.05 eV on a centre and 1 point on a share nine times in ten, but another choice of orbitals often changes a share by 10 to 60% of itself, and typically moves a centre by 0.1 eV, or by 0.3 for an early metal's d and 0.7 for a metal's p."}, "notes": ["Our DFT code projects the states on free atoms' orbitals, made orthogonal by Löwdin's method, and our own script averages over energy, so counts and shares are approximate.", "A shell's centre is the mean energy of the middle 80% of its filled states, over all its element's atoms, and its marks are the means around their 10% and 90% points. Its count includes its share of the bonds, so a formally empty shell has one too.", "Energies are from the valence-band top, and states are counted down to −12 eV. A shell may have gaps between its marks, so its centre is a mean and needn't be a level. Weight in a distant band can pull a mark far out, and the centre too.", "The shares of the highest filled and the lowest empty state are means over any states that are degenerate with them. Those within 0.3 eV can differ, since a flatter band nearby can outweigh that state.", "The rest of the states lies in shells that aren't named, such as most elements' outer s, or in no orbital, as between the atoms.", "The remaining notes are on the crystal's structure and ground state.", "In a crystal of molecules, the gap in r²SCAN+rVV10 was typically 35 to 45% narrower than by G₀W₀ in our tests."], "caution": "Some of these results are doubtful; see the notes after them.", "values": {"filled_shells": {"C 2p": {"electrons_per_atom": 2.5, "centre_eV": -5.04, "lower_mark_eV": -9.2, "upper_mark_eV": -0.4}, "H 1s": {"electrons_per_atom": 0.6, "centre_eV": -6.68, "lower_mark_eV": -10.7, "upper_mark_eV": -3.8}, "O 2p": {"electrons_per_atom": 4.8, "centre_eV": -2.65, "lower_mark_eV": -6.8, "upper_mark_eV": -0.3}, "N 2p": {"electrons_per_atom": 3.6, "centre_eV": -6.07, "lower_mark_eV": -10.7, "upper_mark_eV": -2.1}}, "shares_within_0.3_eV_of_the_valence_band_top_percent": {"O 2p": 48, "C 2p": 45, "N 2p": 4, "H 1s": 1, "the rest": 2}, "shares_within_0.3_eV_of_the_conduction_band_bottom_percent": {"C 2p": 53, "N 2p": 28, "O 2p": 10, "H 1s": 2, "the rest": 7}, "shares_of_the_highest_filled_state_percent": {"C 2p": 64, "O 2p": 31, "N 2p": 4, "the rest": 2}, "shares_of_the_lowest_empty_state_percent": {"C 2p": 53, "N 2p": 30, "O 2p": 8, "H 1s": 1, "the rest": 8}}, "structure": {"cell": {"a": 7.131, "b": 8.728, "c": 9.603, "alpha": 113.54, "beta": 103.16, "gamma": 91.91}, "sites": [["C", "2i", 0.017, 0.2731, 0.424], ["C", "2i", 0.0163, 0.7838, 0.7351], ["C", "2i", 0.2021, 0.471, 0.8697], ["C", "2i", 0.2181, 0.9427, 0.6878], ["C", "2i", 0.246, 0.8697, 0.2054], ["C", "2i", 0.336, 0.2419, 0.7643], ["C", "2i", 0.3557, 0.5157, 0.8253], ["C", "2i", 0.3831, 0.0653, 0.7079], ["C", "2i", 0.4031, 0.1279, 0.2072], ["C", "2i", 0.4282, 0.9447, 0.1806], ["H", "2i", 0.0517, 0.2557, 0.1934], ["H", "2i", 0.1164, 0.3771, 0.5186], ["H", "2i", 0.0852, 0.2354, 0.8562], ["H", "2i", 0.1004, 0.5459, 0.9242], ["H", "2i", 0.135, 0.8171, 0.444], ["H", "2i", 0.2184, 0.9983, 0.9225], ["H", "2i", 0.3568, 0.4275, 0.3565], ["H", "2i", 0.3665, 0.6132, 0.4755], ["H", "2i", 0.4172, 0.6344, 0.8334], ["H", "2i", 0.409, 0.0302, 0.5918], ["H", "2i", 0.4309, 0.8755, 0.0584], ["H", "2i", 0.448, 0.6279, 0.2889], ["O", "2i", 0.0948, 0.8239, 0.0931], ["O", "2i", 0.2616, 0.8636, 0.3355], ["O", "2i", 0.3042, 0.5334, 0.3677], ["O", "2i", 0.3227, 0.1531, 0.0889], ["O", "2i", 0.4615, 0.2405, 0.3452], ["N", "2i", 0.1091, 0.8284, 0.5498], ["N", "2i", 0.1631, 0.9175, 0.8017], ["N", "2i", 0.193, 0.301, 0.8313], ["N", "2i", 0.4363, 0.3717, 0.7604]], "relaxed_in": "r²SCAN+rVV10", "starting_structure": "a measured one from the Crystallography Open Database"}, "ground_state": {"method": "r²SCAN+rVV10", "program": "our DFT code", "energy_above_hull_meV_per_atom": 159, "magnetic_order": "none"}, "notes_on_the_results": {"notes": ["What a shell has below the lowest energy that is counted, as in the 2s bands of N, O and F, is left out, so its count can be short. That limit may run through a band here, so the marks and centres of H 1s and N 2p may depend on it.", "The remaining notes are on the crystal's structure and ground state.", "Its volume ends 5% smaller than in the measured structure from which it began. The calculation leaves out thermal and zero-point expansion."]}, "run_times": {"this_property": ["Our DFT code, r²SCAN+rVV10 single point with density of states (62 atoms, 48 k-points, 392-point k-mesh for the density of states): 1.8 min on 16 vCPUs (AMD EPYC)."]}}